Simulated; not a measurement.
{"formula": "Gd3MgAlS7", "space_group": "P6_3", "property": "Mössbauer parameters", "of": {"nucleus": "155Gd"}, "method": {"name": "r²SCAN", "program": "dft", "known_error": "In our tests its isomer shifts missed 17 measured ones by 0.02 mm/s on average, of a range of 0.7."}, "notes": ["The parameters are for atoms at rest. Velocities are for the γ ray of 86.5 keV. The coupling is eQVzz, for the ground level's tabulated quadrupole moment Q of +1270 mb (Stone, IAEA, INDC(NDS)-0833, 2021).", "The isomer shift is against a source in SmPd₃, from the density at the nucleus by a straight line that is fitted to the measured shifts of 17 sites. Thirteen of those sites are in closely related silicides, and none is in an oxide. In our tests on three metals, Vzz was 0.4 to 1.6 times the measured one.", "Spin–orbit coupling is left out, which can move the gradients at and beside Gd. In our tests it moved some heavy elements' by next to nothing, and Bi's in Bi₂Se₃ by over half.", "The gradients are those of the magnetic state, whose order, uneven filling of the orbitals or slight distortion can give a site a gradient or an asymmetry that the structure's symmetry forbids.", "The remaining notes are on the crystal's structure and ground state.", "The gap in r²SCAN is typically 20 to 30% too narrow, by our tests.", "r²SCAN can choose the wrong magnetic order, or give one to a crystal that really has none."], "caution": "The crystal's structure or ground state is in some doubt; see the notes after the results.", "values": {"sites": {"Gd": {"isomer_shift_mm_per_s": 0.57, "quadrupole_coupling_mm_per_s": -4.91, "Vzz_1e21_V_per_m2": -11.2, "asymmetry": 0.25, "Vzz_axis": "at 44° to its shortest bond (to S)"}}}, "structure": {"cell": {"a": 9.78, "c": 6.171}, "sites": [["Gd", "6c", 0.1512, 0.38, 0], ["Mg", "2a", 0, 0, 0.3244], ["Al", "2b", "1/3", "2/3", 0.4231], ["S", "2b", "1/3", "2/3", 0.7852], ["S", "6c", 0.0946, 0.5734, 0.2696], ["S", "6c", 0.1024, 0.2413, 0.5843]], "relaxed_in": "r²SCAN", "starting_structure": "a calculated one from the Materials Project"}, "ground_state": {"method": "r²SCAN", "program": "dft", "energy_above_hull_meV_per_atom": 10, "magnetic_order": "antiferromagnetic", "kind_of_order_is_decided_in_this_method": false}, "notes_on_the_results": {"notes": ["No hyperfine field is given, since in our tests at Eu and Gd its contact part was 3 to 8 times the whole measured field.", "The remaining notes are on the crystal's structure and ground state.", "The magnetic order is undecided, since the lowest states are too close to rank with confidence."]}, "run_times": {"this_property": ["r²SCAN single point with electric field gradients (24 atoms, 96 k-points, spin-polarised): 3.1 min on 16 vCPUs (AMD EPYC)."]}}